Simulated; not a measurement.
{"formula": "TiCrAl6", "space_group": "P4/mmm", "property": "magnetic moments under pressure", "method": {"name": "r²SCAN, from cells of slightly less and more volume with the shape and atoms relaxed, at 0 K", "program": "dft", "known_error": "In our tests of r²SCAN on three strongly magnetic metals, the net moment's fall with pressure was within 12% of the measured one in two of them, but three times too small in YFe₂, and in 29 crystals whose d ln m/d ln V was 1 or more, another meta-GGA found no magnetic order in half, and typically differed by a factor of two in the rest."}, "notes": ["The remaining notes are on the crystal's structure and ground state.", "r²SCAN puts the magnetic metals Cr, Fe and Co too low in energy beside many of their compounds, so one that has been made can seem unstable, most of all where that element is among its competing phases.", "r²SCAN can give a metal moments that are too large, or that the real one lacks, and can choose the wrong order."], "values": {"log_moment_slope_with_log_volume": 1.41, "hydrostatic_bulk_modulus_GPa": 110}, "structure": {"cell": {"a": 3.821, "c": 8.29}, "sites": [["Ti", "1a", 0, 0, 0], ["Cr", "1d", 0.5, 0.5, 0.5], ["Al", "1b", 0, 0, 0.5], ["Al", "1c", 0.5, 0.5, 0], ["Al", "4i", 0, 0.5, 0.2553]], "relaxed_in": "r²SCAN", "starting_structure": "a guess, made by putting other elements into another crystal's structure, and relaxing or resizing it with learned potentials"}, "ground_state": {"method": "r²SCAN", "program": "dft", "energy_above_hull_meV_per_atom": 9, "magnetic_order": "antiferromagnetic"}, "notes_on_the_results": {"notes": ["With 2% less and more volume (steps of 0.02 in ln V), and the shape and atoms relaxed, in the same magnetic order, the pressure changes by +2.30 and −2.11 GPa, which is a bulk modulus of 110 GPa. Each 1% of volume changes a by 0.34% and c by 0.32%.", "The integral of the spin density's size, which is 0.44 μB per atom, changes by −2.85% when squeezed and by +2.78% when stretched, so d ln m/d ln V is 1.41."]}, "run_times": {"this_property": ["r²SCAN relaxation in a fixed cell, 5 runs (16 atoms, 507 k-points, spin-polarised): from 18 s (1 step) to 43 s (3 steps) on 16 vCPUs (AMD EPYC), summing to 2.7 min."]}}